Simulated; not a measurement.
{"formula": "CsFePO4·6H2O", "space_group": "P1", "property": "band gap", "method": {"name": "HSE06, without phonons or spin–orbit coupling", "program": "dft", "known_error": "In our tests on 44 magnetic insulators of 3d metals, HSE06 missed the measured gap, mostly an edge of absorption, by 0.7 eV on average, and was usually too wide."}, "notes": ["The least direct gap is taken within one spin.", "Excitations within a partly filled d shell can absorb light far below this gap.", "Coordinates of k are in the reciprocal axes of the conventional cell.", "The remaining notes are on the crystal's structure and ground state.", "r²SCAN+U can choose the wrong magnetic order, or give one to a crystal that really has none."], "caution": "The crystal's structure or ground state is in some doubt; see the notes after the results.", "structure": {"cell": {"a": 7.031, "b": 7.032, "c": 7.015, "alpha": 90.45, "beta": 61.25, "gamma": 61.09}, "sites": [["Cs", "1a", 0.0045, 0.0087, -0.0123], ["Fe", "1a", 0.5031, 0.7619, 0.2331], ["H", "1a", 0.0217, 0.5165, 0.874], ["H", "1a", 0.0185, 0.5146, 0.1093], ["H", "1a", 0.3767, 0.1271, 0.5284], ["H", "1a", 0.3734, 0.5143, 0.0864], ["H", "1a", 0.3923, 0.1545, 0.0999], ["H", "1a", 0.4116, 0.4675, 0.4787], ["H", "1a", 0.6022, 0.898, 0.5313], ["H", "1a", 0.605, 0.508, 0.8518], ["H", "1a", 0.6228, 0.9228, 0.8719], ["H", "1a", 0.6428, 0.4681, 0.4743], ["H", "1a", 0.9823, 0.8964, 0.4921], ["H", "1a", 0.9851, 0.1284, 0.4911], ["P", "1a", 0.0027, 0.5051, 0.5008], ["O", "1a", 0.0893, 0.9602, 0.4198], ["O", "1a", 0.174, 0.4253, 0.236], ["O", "1a", 0.1795, 0.4169, 0.5935], ["O", "1a", 0.4623, 0.9604, 0.5015], ["O", "1a", 0.463, 0.592, 0.0169], ["O", "1a", 0.5291, 0.988, 0.039], ["O", "1a", 0.5565, 0.4891, 0.3919], ["O", "1a", 0.8267, 0.7696, 0.5908], ["O", "1a", 0.8302, 0.4086, 0.5814], ["O", "1a", 0.9142, 0.5884, 0.0428]], "relaxed_in": "r²SCAN+U (U = 2.5 eV on Fe)", "starting_structure": "a calculated one from the Alexandria database"}, "values": {"band_gap_eV": 3.84, "gap_type": "between opposite spins", "valence_top_at": "zone-boundary point k = (0.5, 0, 0.5)", "conduction_bottom_at": "Γ", "least_direct_gap_eV": 3.91, "least_direct_gap_at": "Γ", "sizes_of_the_largest_moments_within_atomic_spheres_μB": {"Fe": 3.52}}, "ground_state": {"method": "r²SCAN+U", "program": "dft", "energy_above_hull_meV_per_atom": 0, "band_gap_eV": 3.25, "magnetic_order": "ferromagnetic", "kind_of_order_is_decided_in_this_method": false}, "notes_on_the_results": {"notes": ["The valence top is in the minority spin, and the conduction bottom in the other.", "The remaining notes are on the crystal's structure and ground state.", "The lowest calculated mixture of competing phases rests on the fitted energy of Fe, with which that metal's compounds are usually off by 0.1 eV for each of its atoms, and seldom by over 0.3. Alloys and other metal-rich compounds of Fe are left out in r²SCAN+U, and one of them might lower the mixture.", "The magnetic order is undecided, since the lowest states are too close to rank with confidence. The spins lie 7.0 Å or more apart and hardly couple, so they would be paramagnetic at all but the lowest temperatures."]}, "run_times": {"this_property": ["HSE06 single point with band energies (25 atoms, 3×3×3 k-mesh, bands at 8 k-points, spin-polarised): 83 s on 16 vCPUs (Intel Xeon)."]}}